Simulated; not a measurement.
{"formula": "NbV3Mo4", "space_group": "P4/mmm", "property": "electric field gradients and quadrupole couplings", "method": {"name": "r²SCAN", "program": "dft", "known_error": "In our tests on 74 crystals, 83 quadrupole couplings of various elements lay typically 10% from the measured ones, and within 25% four times in five, though small ones can be far off."}, "caution": "Some of these results are doubtful; see the notes after them.", "structure": {"cell": {"a": 4.384, "c": 6.201}, "sites": [["Nb", "1a", 0, 0, 0], ["V", "1b", 0, 0, 0.5], ["V", "1c", 0.5, 0.5, 0], ["V", "1d", 0.5, 0.5, 0.5], ["Mo", "4i", 0, 0.5, 0.2554]], "relaxed_in": "r²SCAN", "starting_structure": "a calculated one from the Alexandria database"}, "values": {"sites": null}, "ground_state": {"method": "r²SCAN", "program": "dft", "energy_above_hull_meV_per_atom": 28, "magnetic_order": "none"}, "notes_on_the_results": {"notes": ["The gradients are for atoms at rest. Vzz is the tensor's principal value of largest size, in 10²¹ V/m², and η its asymmetry. C_Q is the size of eQVzz/h, for ⁹³Nb, which has spin 9/2 and Q = −320 mb (Stone, IAEA, INDC(NDS)-0833, 2021). A site's number counts its element's sites in the structure's order. None is given as a value, since a gradient at Nb didn't settle.", "The gradient at Nb didn't settle, since its Vzz of about −0.08 changes by 0.06 on a coarser mesh of k-points.", "Vzz at other sites: V1 −0.44, V2 +0.33, V3 −0.11, Mo −0.94. Vzz at V3 is unsure, since it changes much with the k-points.", "At another element's site that isn't called unsure, a coarser mesh of k-points may change the gradient by up to a quarter, or by 0.04 × 10²¹ V/m² where it is small."]}, "run_times": {"this_property": ["r²SCAN single point with electric field gradients (8 atoms, 3,380 k-points): 13 s on 16 vCPUs (AMD EPYC).", "r²SCAN single point with electric field gradients (8 atoms, 1,536 k-points): 21 s on 4 vCPUs (AMD EPYC).", "Together these used 4.9 vCPU-minutes."]}}